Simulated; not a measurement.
{"formula": "AgCl", "space_group": "Fm-3m", "property": "the gap in a hybrid made for molecules, with unscreened exchange at long range", "method": {"name": "a long-range corrected hybrid, starting from the crystal as relaxed in r²SCAN", "program": "dft", "settings": {"hybrid": "CAM-B3LYP"}, "run_in": "CAM-B3LYP", "as_run": ["The DFT code calculated the crystal as relaxed in r²SCAN, with no atom moved, in CAM-B3LYP, which has 19% exact exchange at short range and 65% at long range, with parameters fitted to molecules."], "in_general": "CAM-B3LYP (Yanai et al., 2004) and LC-ωPBE (Vydrov and Scuseria, 2006) lack a crystal's screening. Spin–orbit coupling and zero-point motion are left out. Allowing for those, in our tests CAM-B3LYP's gaps were 1 to 3 eV too wide in semiconductors and main-group oxides, and LC-ωPBE's 4 to 5, reaching 5 and 7 with partly filled d shells. CAM-B3LYP was within about 1 eV in alkali halides and alkaline-earth fluorides. The DFT code gives the levels and the moments. Our own scripts find the band edges, taking levels between the k-mesh's points from a like hybrid of shorter range."}, "notes": ["The DFT code calculated the crystal as relaxed in r²SCAN, with no atom moved, in CAM-B3LYP, which has 19% exact exchange at short range and 65% at long range, with parameters fitted to molecules."], "values": {"band_gap_by_CAM-B3LYP_in_eV": 5.34}, "structure": {"cell": {"a": 5.545}, "sites": [["Ag", "4a", 0, 0, 0], ["Cl", "4b", 0.5, 0.5, 0.5]], "relaxed_in": "r²SCAN", "starting_structure": "a measured one from the Crystallography Open Database"}, "notes_on_the_results": {"notes": ["Band gap (CAM-B3LYP): 5.34 eV, indirect, from L to Γ. The least direct gap is 7.54 eV, at a point near k = (0.11, 0.11, 0). r²SCAN's own gap is 1.48 eV, and its least direct gap is 3.56 eV. Here k is in the reciprocal axes of the conventional cell."]}, "run_times": {"this_calculation": ["CAM-B3LYP single point (2 atoms, 7×7×7 k-mesh): 23 s on 16 vCPUs (Intel Xeon).", "The DFT code, double-range-separated hybrid single point with band energies (2 atoms, 7×7×7 k-mesh, bands at 2 k-points): 68 s on 16 vCPUs (Intel Xeon).", "Together these used 24 vCPU-minutes."]}}